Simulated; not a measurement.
{"formula": "Na2PtF6", "space_group": "P321", "property": "Raman spectrum", "method": {"name": "harmonic modes at Γ, from force constants, Born charges and Raman tensors by perturbation theory in r²SCAN, with Placzek's formula for a powder's areas at 532 nm and 300 K, off resonance", "program": "The DFT code, with our own scripts for the modes, their symmetries and their areas", "known_error": "In our tests on 40 insulators, half of 110 measured Raman lines were met within 1.4%, and nine in ten within 7%; the line of largest area was the one that is measured strongest in 8 of 10 crystals (whose spectra we took from memory), and no efficiency was set against a measured one."}, "notes": ["Strongest means of largest area. Widths aren't calculated, and a narrow line may stand taller.", "Only a few kinds of bond are examined in naming a mode's motion, so it may also stretch others.", "Stability away from Γ wasn't calculated.", "The values leave out spin–orbit coupling.", "The remaining notes are on the crystal's structure and ground state.", "In our tests on compounds of Rh, Ir, Pd, Pt or Au with oxygen or a halogen, the gap in r²SCAN was typically 30 to 50% narrower than HSE06's, which may itself be too wide.", "With spin–orbit coupling a gap in r²SCAN is usually too narrow, so it needn't be nearer the real one than the gap without."], "structure": {"cell": {"a": 9.301, "c": 5.11}, "sites": [["Na", "3e", 0.3676, 0, 0], ["Na", "3f", 0.7014, 0, 0.5], ["Pt", "1a", 0, 0, 0], ["Pt", "2d", "1/3", "2/3", 0.4967], ["F", "6g", 0.095, 0.2016, 0.2086], ["F", "6g", 0.1348, 0.5849, 0.2821], ["F", "6g", 0.2208, 0.4671, 0.7107]], "relaxed_in": "r²SCAN", "starting_structure": "a calculated one from the Materials Project"}, "values": {"lines_allowed_by_symmetry": 38, "strongest_line_cm-1": 591, "strongest_line_percent_of_area": 28, "strongest_line_efficiency_1e-9_per_cm_per_sr": 72, "total_efficiency_1e-9_per_cm_per_sr": 260, "lines": [{"frequency_cm-1": 41, "symmetry": "A1", "area_percent_of_strongest": null, "kinetic_energy_and_motion": "Pt 54%, F 46%; shifts PtF₆ groups"}, {"frequency_cm-1": 57, "symmetry": "E", "area_percent_of_strongest": "<1", "kinetic_energy_and_motion": "Pt 49%, F 43%; shifts PtF₆ groups"}, {"frequency_cm-1": 58, "symmetry": "E", "area_percent_of_strongest": 2, "kinetic_energy_and_motion": "F 52%, Pt 44%; shifts PtF₆ groups"}, {"frequency_cm-1": 88, "symmetry": "E", "area_percent_of_strongest": 3, "kinetic_energy_and_motion": "F 69%, Pt 22%; turns PtF₆ groups"}, {"frequency_cm-1": 91, "symmetry": "E", "area_percent_of_strongest": "<1", "kinetic_energy_and_motion": "F 76%, Na 16%; turns PtF₆ groups"}, {"frequency_cm-1": 113, "symmetry": "E", "area_percent_of_strongest": 2, "kinetic_energy_and_motion": "F 89%; turns PtF₆ groups"}, {"frequency_cm-1": 116, "symmetry": "A1", "area_percent_of_strongest": "<1", "kinetic_energy_and_motion": "F 60%, Na 32%"}, {"frequency_cm-1": 163, "symmetry": "E", "area_percent_of_strongest": 6, "kinetic_energy_and_motion": "Na 71%, F 27%"}, {"frequency_cm-1": 171, "symmetry": "E", "area_percent_of_strongest": 5, "kinetic_energy_and_motion": "Na 73%, F 24%"}, {"frequency_cm-1": 176, "symmetry": "E", "area_percent_of_strongest": 12, "kinetic_energy_and_motion": "Na 52%, F 44%"}, {"frequency_cm-1": 176, "symmetry": "A1", "area_percent_of_strongest": 4, "kinetic_energy_and_motion": "Na 48%, F 45%"}, {"frequency_cm-1": 182, "symmetry": "E", "area_percent_of_strongest": 3, "kinetic_energy_and_motion": "Na 68%, F 29%"}, {"frequency_cm-1": 184, "symmetry": "E", "area_percent_of_strongest": 1, "kinetic_energy_and_motion": "Na 69%, F 27%"}, {"frequency_cm-1": 188, "symmetry": "A1", "area_percent_of_strongest": 6, "kinetic_energy_and_motion": "F 84%, Na 15%; bends PtF₆ groups"}, {"frequency_cm-1": 202, "symmetry": "A1", "area_percent_of_strongest": 23, "kinetic_energy_and_motion": "F 84%, Na 16%; bends PtF₆ groups"}, {"frequency_cm-1": 202, "symmetry": "E", "area_percent_of_strongest": 18, "kinetic_energy_and_motion": "Na 49%, F 49%"}, {"frequency_cm-1": 213, "symmetry": "E", "area_percent_of_strongest": 15, "kinetic_energy_and_motion": "F 64%, Na 30%; bends PtF₆ groups"}, {"frequency_cm-1": 218, "symmetry": "E", "area_percent_of_strongest": 3, "kinetic_energy_and_motion": "F 68%, Na 25%; bends PtF₆ groups"}, {"frequency_cm-1": 231, "symmetry": "E", "area_percent_of_strongest": 1, "kinetic_energy_and_motion": "F 65%, Na 29%; bends PtF₆ groups"}, {"frequency_cm-1": 241, "symmetry": "A1", "area_percent_of_strongest": "<1", "kinetic_energy_and_motion": "Na 64%, F 35%"}, {"frequency_cm-1": 269, "symmetry": "E", "area_percent_of_strongest": 2, "kinetic_energy_and_motion": "F 88%; bends PtF₆ groups"}, {"frequency_cm-1": 272, "symmetry": "E", "area_percent_of_strongest": 2, "kinetic_energy_and_motion": "F 87%; bends PtF₆ groups"}, {"frequency_cm-1": 273, "symmetry": "A1", "area_percent_of_strongest": "<1", "kinetic_energy_and_motion": "F 86%; bends PtF₆ groups"}, {"frequency_cm-1": 282, "symmetry": "E", "area_percent_of_strongest": "<1", "kinetic_energy_and_motion": "F 81%, Na 18%; bends PtF₆ groups"}, {"frequency_cm-1": 296, "symmetry": "A1", "area_percent_of_strongest": "<1", "kinetic_energy_and_motion": "F 98%; bends PtF₆ groups"}, {"frequency_cm-1": 302, "symmetry": "E", "area_percent_of_strongest": 3, "kinetic_energy_and_motion": "F 83%; bends PtF₆ groups"}, {"frequency_cm-1": 306, "symmetry": "A1", "area_percent_of_strongest": 6, "kinetic_energy_and_motion": "F 80%, Na 20%; bends PtF₆ groups"}, {"frequency_cm-1": 306, "symmetry": "E", "area_percent_of_strongest": 1, "kinetic_energy_and_motion": "F 84%; bends PtF₆ groups"}, {"frequency_cm-1": 323, "symmetry": "E", "area_percent_of_strongest": 1, "kinetic_energy_and_motion": "F 74%, Na 18%; bends PtF₆ groups"}, {"frequency_cm-1": 558, "symmetry": "A1", "area_percent_of_strongest": "<1", "kinetic_energy_and_motion": "F 82%, Pt 18%; stretches Pt–F antisymmetrically"}, {"frequency_cm-1": 560, "symmetry": "E", "area_percent_of_strongest": "<1", "kinetic_energy_and_motion": "F 81%, Pt 19%; stretches Pt–F antisymmetrically"}, {"frequency_cm-1": 571, "symmetry": "E", "area_percent_of_strongest": 57, "kinetic_energy_and_motion": "F 98%; stretches Pt–F antisymmetrically"}, {"frequency_cm-1": 572, "symmetry": "E", "area_percent_of_strongest": "<1", "kinetic_energy_and_motion": "F 99%; stretches Pt–F antisymmetrically"}, {"frequency_cm-1": 582, "symmetry": "E", "area_percent_of_strongest": 25, "kinetic_energy_and_motion": "F 96%; stretches Pt–F antisymmetrically"}, {"frequency_cm-1": 591, "symmetry": "A1", "area_percent_of_strongest": 100, "kinetic_energy_and_motion": "F 100%; stretches Pt–F symmetrically"}, {"frequency_cm-1": 592, "symmetry": "E", "area_percent_of_strongest": 11, "kinetic_energy_and_motion": "F 87%; stretches Pt–F antisymmetrically"}, {"frequency_cm-1": 597, "symmetry": "E", "area_percent_of_strongest": "<1", "kinetic_energy_and_motion": "F 82%, Pt 18%; stretches Pt–F antisymmetrically"}, {"frequency_cm-1": 603, "symmetry": "A1", "area_percent_of_strongest": 38, "kinetic_energy_and_motion": "F 99%; stretches Pt–F symmetrically"}], "optical_modes_by_where_symmetry_allows_them": {"Raman": "12A1", "infrared": "14A2", "Raman and infrared": "26E"}, "mean_electronic_permittivity": 2.16}, "ground_state": {"method": "r²SCAN", "program": "dft", "energy_above_hull_meV_per_atom": 0, "magnetic_order": "none"}, "notes_on_the_results": {"notes": ["Its lines under 50 cm⁻¹ aren't counted among the strongest, in the shares or in the efficiencies. They lie close to the laser's own line, and their areas go nearly as the inverse square of an unsure frequency. As calculated, and in percent of the strongest line above 50 cm⁻¹, the area is under 1 at 41 cm⁻¹.", "In the vibration at 591 cm⁻¹, with the largest move of an atom taken as 0.1 Å, the first-order changes of length include +0.01 to +0.10 Å for Pt–F (1.94 to 1.95 Å long) and −0.08 to 0.00 Å for Na–F (2.22 to 2.38 Å long, and changing most at 2.28).", "For the three strongest lines above 50 cm⁻¹, the sites with at least 15% of the kinetic energy are: F2 (50%) and F3 (49%) in the A1 line at 591 cm⁻¹; F3 (74%) and F2 (23%) in the E line at 571 cm⁻¹; F1 (99%) in the A1 line at 603 cm⁻¹. An element's sites are numbered in the structure's order.", "Polar modes are given at their transverse frequencies, with only the Raman area that is scattered within about 15 cm⁻¹ of those. Their longitudinal and oblique waves scatter at other frequencies, up to 618 cm⁻¹, and are left out of the lines, the total and the shares."]}, "run_times": {"this_property": ["r²SCAN DFPT Γ-point phonons, permittivity and Born charges with their ground state (27 atoms, 36 k-points, further k-points of its own for the field's response): 2.9 min on 16 vCPUs (Intel Xeon).", "r²SCAN DFPT Raman tensors and χ⁽²⁾ with their ground state (27 atoms, 12 k-points, 16-point k-mesh for the density and further k-points of its own for the field's response): 76 s on 16 vCPUs (AMD EPYC).", "Together these used 66 vCPU-minutes."]}}